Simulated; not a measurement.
{"formula": "CuPdSbS3", "space_group": "P2_12_12_1", "property": "point defect", "of": {"defect": "interstitial H"}, "method": {"name": "HSE06 supercell at one k-point, with the atoms held where r²SCAN left them after a search in PBEsol, and corrected for its size", "program": "VASP 6.6.1, with our DFT code for the band gap and the permittivities, and pydefect 0.10.1 for the correction", "known_error": "Hydrogen's levels were 0.09 eV from measured ones on average in eight semiconductors."}, "notes": ["Charges from +1 to −1 were calculated, in a supercell of 96 atoms whose images lie 12.6 Å apart. There, at one mean-value k-point, away from Γ, VASP relaxed twelve defect structures with PBEsol, and then, with r²SCAN, the best at each charge that the defect held. A relaxation stops, often at its first step in the second functional, once it is predicted to gain under 4 meV more in the first or 8 meV in the second, and that gain is counted. One that runs out of steps may have up to 50 meV left. The size correction (after Kumagai and Oba) uses a static permittivity of 20 to 29 by axis.", "Only its likeliest places were calculated, so a lower one may have been missed. Only the nearest neighbours are listed, so longer bonds may be left out.", "The remaining notes are on the crystal's structure and ground state.", "r²SCAN puts Cu's and Ag's filled d levels too high, so such a compound's gap is typically 0.6 to 1.1 eV too narrow, and can close."], "caution": "Some of these results are doubtful; see the notes after them.", "values": {"host_band_gap_eV": 1.34, "stable_charges": [1, -1], "transition_levels": [{"charges": "+1/-1", "above_valence_band_eV": 1.08, "below_conduction_band_eV": 0.26}]}, "structure": {"cell": {"a": 5.013, "b": 7.557, "c": 12.714}, "sites": [["Cu", "4a", 0.0266, 0.1184, 0.4361], ["Pd", "4a", 0.0059, 0.6303, 0.7508], ["Sb", "4a", 0.0417, 0.1241, 0.1278], ["S", "4a", 0.2203, 0.1284, 0.9134], ["S", "4a", 0.2284, 0.6295, 0.9161], ["S", "4a", 0.2491, 0.379, 0.7054]], "relaxed_in": "r²SCAN", "starting_structure": "a calculated one from the Open Quantum Materials Database"}, "ground_state": {"method": "r²SCAN", "program": "our DFT code", "energy_above_hull_meV_per_atom": 0, "magnetic_order": "none"}, "notes_on_the_results": {"notes": ["VASP then ran HSE06 on three of the defect's structures and on the perfect cell, with the atoms held. Those are the states that were stable in r²SCAN or might become so, and the hybrid hasn't tested any other charge. The valence-band top is the perfect cell's highest level, moved by r²SCAN's step from its k-point to the true top, and the gap of 1.3 eV is HSE06's by our DFT code. These values leave out spin–orbit coupling, which narrows the ground state's gap by 0.03 eV.", "As the Fermi level rises through the gap, the defect's charge goes from +1 to −1. (+1/−1) lies 1.08 eV above the valence-band top and 0.26 eV below the conduction-band bottom. It takes more than one electron at once (negative U), and there the charge 0 lies 0.25 eV higher by a hydrogen-like estimate.", "Counting from the valence-band top, the study from r²SCAN's energies, in the same gap, has (+1/−1) at 1.00 eV.", "At a charge of +1, it has 1 S at 1.39 Å, and one Cu atom has moved 0.8 Å away from it. At a charge of −1, it has 1 Pd at 1.83 Å and 1 Sb at 1.84 Å.", "At a charge of −1, HSE06 leaves a force of 0.8 eV/Å, net of any in the perfect cell, on an atom, so that state might gain up to some tenths of an eV by relaxing."]}, "run_times": {"this_property": ["Our DFT code, r²SCAN single point (24 atoms, 24 k-points): 25 s on 4 vCPUs (Intel Xeon 6975P-C).", "Our DFT code, HSE06 single point with band energies (24 atoms, 54 k-points, bands at 3 k-points): 5.2 min on 32 vCPUs (Intel Xeon).", "Our DFT code, r²SCAN single point with band energies (24 atoms, 48 k-points, bands at 4 k-points): 47 s on 4 vCPUs (Intel Xeon).", "Our DFT code, r²SCAN DFPT Γ-point phonons, permittivity and Born charges with their ground state (24 atoms, 96 k-points, further k-points of its own for the field's response): 9.1 min on 16 vCPUs (Intel Xeon).", "pydefect, finite-size charge corrections, 14 runs: 2 to 3 s each on 4 vCPUs, summing to 32 s.", "Its runs, timed or not, include those on the perfect crystal, and the semilocal search for the defect's structures."]}}